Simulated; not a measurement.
{"formula": "NaMgMoF6", "space_group": "P-31c", "property": "band gap", "method": {"name": "HSE06, without phonons or spin–orbit coupling", "program": "dft", "known_error": "In our one test on a magnet of a 4d or 5d metal HSE06's gap was about 2 eV wider than the measured one, and in 44 magnetic insulators of 3d metals it missed by 0.7 eV on average."}, "notes": ["The least direct gap is taken within one spin.", "Excitations within a partly filled d shell can absorb light far below this gap.", "An atomic sphere holds only a third to three quarters of a 4d or 5d ion's spin.", "The remaining notes are on the crystal's structure and ground state.", "The gap in r²SCAN+U may be too narrow, but a U on Mo or W can also open a gap in a crystal that is really a metal.", "r²SCAN+U can choose the wrong magnetic order, or give one to a crystal that really has none."], "caution": "The crystal's structure or ground state is in some doubt; see the notes after the results.", "structure": {"cell": {"a": 5.398, "c": 9.376}, "sites": [["Na", "2b", 0, 0, 0], ["Mg", "2c", "1/3", "2/3", 0.25], ["Mo", "2d", "2/3", "1/3", 0.25], ["F", "12i", 0.0108, 0.3598, 0.139]], "relaxed_in": "r²SCAN+U (U = 2.7 eV on Mo)", "starting_structure": "a calculated one from the Alexandria database"}, "values": {"band_gap_eV": 4.58, "gap_type": "between opposite spins", "valence_top_at": "Γ", "conduction_bottom_at": "Γ", "least_direct_gap_eV": 5.08, "least_direct_gap_at": "Γ", "sizes_of_the_largest_moments_within_atomic_spheres_μB": {"Mo": 1.76}}, "ground_state": {"method": "r²SCAN+U", "program": "dft", "energy_above_hull_meV_per_atom": 21, "band_gap_eV": 4.99, "magnetic_order": "ferromagnetic", "kind_of_order_is_decided_in_this_method": false}, "notes_on_the_results": {"notes": ["The valence top is in the majority spin, and the conduction bottom in the other.", "The remaining notes are on the crystal's structure and ground state.", "The magnetic order is undecided, since the lowest states are too close to rank with confidence."]}, "run_times": {"this_property": ["HSE06 single point with band energies (18 atoms, 32 k-points, bands at 3 k-points, spin-polarised): 42 s on 16 vCPUs (Intel Xeon).", "PBEsol+U single point (18 atoms, 12 k-points, spin-polarised): 8 s on 4 vCPUs (Intel Xeon).", "HSE06 single point (18 atoms, 32 k-points, spin-polarised): 23 s on 16 vCPUs (Intel Xeon).", "Together these used 18 vCPU-minutes."]}}